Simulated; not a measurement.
{"what": "the Si 2p and N 1s XPS lines at a defect", "defect": "a vacancy of N", "place": "2.3 Å into the amorphous Si₃N₄ from interface 2, the N face, (000-1), of Al₀.₂₅Ga₀.₇₅N under Si₃N₄", "stack": "Si₃N₄ on the polar faces of Al₀.₂₅Ga₀.₇₅N", "series": ["XPS lines: the N vacancy in a stack of Si₃N₄ on the polar faces of Al₀.₂₅Ga₀.₇₅N, by its depth at interface 2, the N face, (000-1), of Al₀.₂₅Ga₀.₇₅N under Si₃N₄"], "model": "The clean cell has 292 atoms and is 11.5 × 11.5 Å in the plane. It repeats 12 Å of Al₀.₂₅Ga₀.₇₅N and 11 Å of amorphous Si₃N₄, with no vacuum. In the plane the Al₀.₂₅Ga₀.₇₅N has r²SCAN's lattice constant of GaN (a = 3.184 Å). About a quarter of each plane's cations are Al, at random, but its band edges are an ordered alloy's. The film is one small network of about 3.0 g/cm³, which stands in for the glass. 10% of its atoms are H, which its band edges and permittivity leave out. Interface 1 has ten Ga–N and three Al–N bonds to the film. Interface 2 has seven N–Si bonds to the film, with three threefold N atoms left unbonded to it. Both faces' bonding was chosen by counting electrons, to fill every bond and to offset the crystal's polarisation. In r²SCAN the highest filled level, which lies mostly on N in the film, is 0.5 eV over the channel's valence edge. The cell has one twofold N atom, five fourfold N atoms and one fivefold Si atom. The cell has the bonds of a model of Si₃N₄ on the polar faces of GaN. That is one of 48 networks that were annealed by switching bonds under a model of springs, with 21 H atoms on chosen sorts of site. The learned potential PET-MAD relaxed the lowest, and r²SCAN chose among eight for a low energy, a clean gap, a small field in the channel and a usual density. The cell was aged until 47 anneals and pushes with PET-MAD proposed nothing that r²SCAN put 0.01 eV lower. r²SCAN then relaxed its atoms and its period. A real interface has many local structures, and this is only one.", "method": "XPS binding energies by ΔSCF in VASP 6.6.1, with plane waves to 420 eV and PAW potentials, in the screened hybrid HSE06, the meta-GGA r²SCAN and the GGA PBEsol, each self-consistent. A binding energy is the total energy with one core electron taken from one atom, less the ground state's, with the atoms held. The valence electrons relax about the hole. The hole is spherical and has no spin, and the other core electrons are frozen, so there are no multiplets, spin–orbit splittings, satellites or widths. The structures were relaxed beforehand in our DFT code's HSE06. The runs have the one k-point (¼, ¼, ¼). The electron leaves the cell, and the hole's periodic images are removed by this study's own solution of Komsa and Pasquarello's model, with the layers' calculated optical permittivities. That leaves a lone hole at its nearest interface, with the thick layer on each side going on for ever, and with any layer of under 8.5 Å between them as it is. No layer has free carriers. The defect has the lowest form that a search found near its site, from starts that were built by rule or proposed by learned potentials. It's named as it was built, and its bonds show what it became. Only a few of the added and near atoms have a hole. Most near ones were picked for a bond to an added atom or for the largest change of their potential in our DFT code, so they aren't typical. Each charge has the spin that a search for lower electronic states found in our DFT code, and keeps it with the hole. Of the charges that stayed at the defect, those given are up to three that HSE06 has lowest as the Fermi level crosses the gap of Al₀.₂₅Ga₀.₇₅N, with the one at its top, and the neutral one of a bare O vacancy. None under −4 was tried, and those over +4 only for some impurities and added protons. The defect's own images are removed by that model too, with static permittivities, and its cell is lined up with the clean stack at the far atoms. The PAW files are Al_GW, Ga_d, H, N and Si_GW. VASP's warning from BRMIX comes once, as a charged cell's run starts from neutral atoms' densities, and is harmless there. Where mixing didn't settle, a run went on by direct minimisation, and any error from FEXCP is that first try's.", "known_errors": "Against measurements, this study's HSE06 values (r²SCAN's at metals) were off on average by 0.32 eV (28.4%) in 55 shifts of atoms at interfaces or defects (with the right sign in 50 of the 51 of 0.3 eV or more), 0.33 eV (12.1%) in 16 shifts between layers (with the right sign in 16 of the 16 of 0.3 eV or more) and 0.42 eV (42% of a typical shift of 1 eV) in 38 lines counted from another element's or from a metal's Fermi level. Our marks are 25% with nine right signs in ten for each of the first two groups, and 0.5 eV for the third. By those, the first misses. Without GeO₂'s values, whose miss led us to change Ge's PAW file, the first group was 0.29 eV (26.6%) off, and the first misses. 49 more measured values have no calculated one. A measured peak's assignment to a bonding is itself often inferred, and some were measured on another shell, as Ga's and Ge's 3d. Of the shifts in the first two groups, Si's 36 were 0.20 eV (10.8%) off. As a test of the frozen core, HSE06's shifts between gas molecules were set against all-electron ΔSCF in PySCF: Si 2p was, on average over 5 shifts, 0.26 eV (12%) too large; N 1s was, on average over 5 shifts, 0.07 eV (2%) off. In r²SCAN, a cell of twice the area moved six shifts in three clean stacks by up to 0.04 eV (4% of a shift of 1 eV), and a 4 × 4 mesh of k-points by up to 0.01. A shift between two layers includes this model's interface dipole. Its error can only be judged from the band offsets, which have the functional's own error too. In our DFT code's HSE06 its barrier for holes from Al₀.₂₅Ga₀.₇₅N into amorphous Si₃N₄, at its (0001) face, is 0.83 eV (19% of the latter layer's calculated gap) under one laboratory's measurement. Over this study's defects the size checks average 0.02, 0.03 and 0.07 eV at charges 0, ±1 and ±2 (about 9, 3 and 6% of the initial-state changes), though far-reaching forms have none. At ±3 and ±4, where few have one, the correction for the defect's images averages 0.4 eV (25%). No higher charge has one, so those are the least sure. ", "notes": ["With the defect in charge +3, 10 bonds beyond the defect's own atoms have formed or broken, so the changes include a rearrangement of the stack.", "With the defect in charge −1, the stack's own bond N6–H164 has broken; 9 bonds beyond the defect's own atoms have formed or broken, so the changes include a rearrangement of the stack.", "The Fermi levels given are this cell's. With the changes of HSE06's energies in a cell of twice the area, another charge is the lowest over 13% of the gap."], "conventions": "A shift is positive where the binding energy is higher, and counts from a layer's mean line in the clean stack: Si 2p from that of the amorphous Si₃N₄ and N 1s from that of the Al₀.₂₅Ga₀.₇₅N. A mean line is that of the layer's regular inner atoms, with their mean initial state and the mean screening of up to three of them. A shift's initial-state part is that of the core's Kohn–Sham level in the ground state, and its final-state part is the rest, which comes from how the hole is screened. Each binding energy is calculated as a difference from the same line in a gas, and put on an absolute scale by the measured Si 2p at 107.3 eV in SiH₄ (as given in Ozaki, arXiv:1607.05544, 2016) and N 1s at 405.56 eV in NH₃ (as given in Huang, J. Chem. Theory Comput., 20, 7990, 2024). A shift uses no measured value. The valence edge of Al₀.₂₅Ga₀.₇₅N is its bulk's, at the layer's middle in the clean stack, in each functional's own bands, and a crystal's includes spin–orbit coupling. Its distance from this cell's last filled level is our DFT code's, with r²SCAN's for PBEsol. A measurement from the Fermi level is higher by that level's height over the edge. An IAO charge is an atom's charge in our DFT code's intrinsic atomic orbitals, in HSE06, without the hole. Atoms keep their numbers in the clean stack. A depth counts from the plane that divides two layers, which an interface's own atoms can lie on either side of. Interface 1 is the metal face, (0001), of Al₀.₂₅Ga₀.₇₅N under Si₃N₄. Interface 2 is the N face, (000-1), of Al₀.₂₅Ga₀.₇₅N under Si₃N₄. Added atoms follow the last. A change is an atom's binding energy with the defect, less its own in the clean stack. Places in Å count from the defect's centre, with z across the layers.", "mean_lines_of_the_clean_stack": [{"line": "N 1s", "layer": "Al₀.₂₅Ga₀.₇₅N", "inner_atoms": 45, "of_which_a_hole_counts_in_the_mean": 1, "shift_eV": "the zero", "N 1s binding energy from the valence edge of Al₀.₂₅Ga₀.₇₅N, eV": {"HSE06": 395.01, "r²SCAN": 395.48, "PBEsol": 395.91}, "standard_deviation_of_their_initial_state_shifts_in_PBEsol_eV": 0.23, "slope_of_the_layer's_initial_state_shifts_along_z_in_PBEsol_eV_per_nm": -0.14, "part of the line that is screening by the other layers, in the continuum model, eV": 0.01}, {"line": "Si 2p", "layer": "amorphous Si₃N₄", "inner_atoms": 28, "of_which_a_hole_counts_in_the_mean": 3, "shift_eV": "the zero", "Si 2p binding energy from the valence edge of Al₀.₂₅Ga₀.₇₅N, eV": {"HSE06": 99.85, "r²SCAN": 100.35, "PBEsol": 100.45}, "standard_deviation_of_their_initial_state_shifts_in_PBEsol_eV": 0.46, "slope_of_the_layer's_initial_state_shifts_along_z_in_PBEsol_eV_per_nm": 0.28, "part of the line that is screening by the other layers, in the continuum model, eV": -0.02}, {"line": "N 1s", "layer": "amorphous Si₃N₄", "inner_atoms": 38, "of_which_a_hole_counts_in_the_mean": 3, "shift_eV": {"HSE06": 0.16, "r²SCAN": 0.19, "PBEsol": 0.14}, "N 1s binding energy from the valence edge of Al₀.₂₅Ga₀.₇₅N, eV": {"HSE06": 395.16, "r²SCAN": 395.67, "PBEsol": 396.05}, "standard_deviation_of_their_initial_state_shifts_in_PBEsol_eV": 0.32, "slope_of_the_layer's_initial_state_shifts_along_z_in_PBEsol_eV_per_nm": 0.28, "part of the line that is screening by the other layers, in the continuum model, eV": -0.02}], "the_same_atoms_in_the_clean_stack": [{"atom": "Si222", "place": "3.1 Å into the amorphous Si₃N₄ from interface 2", "bonds_angstrom": {"N263": 1.814, "N256": 1.863, "N268": 1.881, "N271": 1.894, "N237": 1.917}, "iao_charge": 1.43, "Si 2p shift, eV": {"HSE06": 0.29, "r²SCAN": 0.25, "PBEsol": 0.24}, "parts_of_PBEsol's_shift_eV": {"initial_state": 0.46, "final_state": -0.22}}, {"atom": "N7", "place": "0.8 Å into the Al₀.₂₅Ga₀.₇₅N from interface 2", "bonds_angstrom": {"Ga19": 1.872, "Ga20": 1.877, "Ga25": 1.88}, "bond_angles_degrees": [108, 113, 114], "iao_charge": -0.92, "N 1s shift, eV": {"HSE06": -0.77, "r²SCAN": -0.73, "PBEsol": -0.69}, "parts_of_PBEsol's_shift_eV": {"initial_state": -0.53, "final_state": -0.16}}, {"atom": "N6", "place": "0.8 Å into the Al₀.₂₅Ga₀.₇₅N from interface 2", "bonds_angstrom": {"H164": 1.022, "Al22": 1.91, "Ga24": 1.941, "Ga21": 1.952}, "iao_charge": -0.89, "N 1s shift, eV": {"HSE06": 0.93, "r²SCAN": 0.95, "PBEsol": 0.85}, "parts_of_PBEsol's_shift_eV": {"initial_state": 0.3, "final_state": 0.55}}], "with_the_defect": [{"charge": "+3", "net_spin_moment_mu_B": 0, "Fermi levels at which our DFT code's HSE06 has it lowest of the charges that stayed at the defect, in eV over the valence edge of Al₀.₂₅Ga₀.₇₅N where that layer comes nearest, in a gap of 3.72 eV": [0.0, 3.03], "place": "2.3 Å into the amorphous Si₃N₄ from interface 2", "new_bonds_angstrom": {"N7–Si196": 1.91, "N171–Si197": 1.98, "N171–Si226": 1.95, "Si205–N245": 1.83, "Si216–N267": 1.73, "Si216–N268": 1.7, "Si216–N271": 1.78, "Si223–N250": 1.92, "Si227–N283": 1.73, "Si234–N269": 1.87}, "broken_bonds_angstrom": {"N171–Si216": 4.21, "Si205–N267": 2.98, "Si216–N292": 3.52, "Si223–N268": 3.35, "Si227–N271": 3.29, "Si234–N283": 2.64}, "atoms_with_a_hole": [{"atom": "Si222", "which": "2.2 Å from the defect's centre", "place": "2.7 Å into the amorphous Si₃N₄ from interface 2", "bonds_angstrom": {"N268": 1.657, "N263": 1.692, "N237": 1.733, "N271": 1.785}, "iao_charge": 1.5, "Si 2p shift, eV": {"HSE06": 0.97, "r²SCAN": 0.92, "PBEsol": 0.88}, "parts_of_PBEsol's_shift_eV": {"initial_state": 0.94, "final_state": -0.06}, "change_eV": {"HSE06": 0.68, "r²SCAN": 0.68, "PBEsol": 0.65}, "parts_of_PBEsol's_change_eV": {"initial_state": 0.48, "final_state": 0.17}}, {"atom": "N7", "which": "5.1 Å from the defect's centre", "place": "0.6 Å into the Al₀.₂₅Ga₀.₇₅N from interface 2", "bonds_angstrom": {"Si196": 1.909, "Ga19": 1.97, "Ga20": 2.012, "Ga25": 2.173}, "iao_charge": -0.88, "N 1s shift, eV": {"HSE06": 1.4, "r²SCAN": 1.36, "PBEsol": 1.28}, "parts_of_PBEsol's_shift_eV": {"initial_state": 1.57, "final_state": -0.29}, "change_eV": {"HSE06": 2.17, "r²SCAN": 2.09, "PBEsol": 1.97}, "parts_of_PBEsol's_change_eV": {"initial_state": 2.11, "final_state": -0.14}}, {"atom": "N6", "which": "3.5 Å from the defect's centre", "place": "0.8 Å into the Al₀.₂₅Ga₀.₇₅N from interface 2", "bonds_angstrom": {"H164": 1.02, "Al22": 1.916, "Ga24": 1.94, "Ga21": 1.973}, "iao_charge": -0.88, "N 1s shift, eV": {"HSE06": 1.71, "r²SCAN": 1.71, "PBEsol": 1.59}, "parts_of_PBEsol's_shift_eV": {"initial_state": 1.0, "final_state": 0.59}, "change_eV": {"HSE06": 0.78, "r²SCAN": 0.76, "PBEsol": 0.73}, "parts_of_PBEsol's_change_eV": {"initial_state": 0.7, "final_state": 0.03}}], "near_atoms_angstrom": {"N268": [0.92, 0.74, -1.26], "Si222": [2.14, -0.06, -0.47], "Si220": [0.14, 2.12, -0.75], "Si216": [0.67, -0.57, -2.32], "N292": [-1.43, 1.95, -1.04], "H164": [-1.22, -1.16, 2.08], "N271": [1.79, -1.57, -1.36], "N249": [0.65, 2.57, 0.84], "N265": [-0.84, -1.35, -2.43], "N263": [2.72, 0.61, 0.97], "H172": [-2.52, 0.64, -1.67], "H176": [-2.77, -1.58, -0.17], "Si196": [1.86, 1.88, 1.83], "N175": [-2.31, -2.49, -0.09], "Si224": [-1.37, -2.73, -1.57], "N6": [-1.23, -1.15, 3.1], "H163": [1.91, -2.04, 2.16], "N7": [2.93, 3.08, 2.86]}, "PBEsol's initial-state changes of the near atoms' lines, with no hole, eV": {"N268 1s": 1.28, "Si222 2p": 0.48, "Si220 2p": 0.92, "Si216 2p": 0.68, "N292 1s": -0.95, "N271 1s": 1.0, "N249 1s": 1.49, "N265 1s": 0.95, "N263 1s": 1.72, "Si196 2p": 1.4, "N175 1s": 1.35, "Si224 2p": 1.18, "N6 1s": 0.7}}, {"charge": "−1", "net_spin_moment_mu_B": 0, "Fermi levels at which our DFT code's HSE06 has it lowest of the charges that stayed at the defect, in eV over the valence edge of Al₀.₂₅Ga₀.₇₅N where that layer comes nearest, in a gap of 3.72 eV": [3.04, 3.72], "place": "2.3 Å into the amorphous Si₃N₄ from interface 2", "new_bonds_angstrom": {"H164–Si196": 1.49, "N171–Si226": 2.12, "Si205–Si216": 2.14, "Si223–N250": 1.95, "Si227–N283": 1.79, "Si234–N269": 1.72}, "broken_bonds_angstrom": {"N6–H164": 2.69, "Si205–N269": 3.15, "Si223–N268": 3.26, "Si227–N271": 2.79, "Si234–N283": 2.75}, "atoms_with_a_hole": [{"atom": "Si222", "which": "2.0 Å from the defect's centre", "place": "3.0 Å into the amorphous Si₃N₄ from interface 2", "bonds_angstrom": {"N268": 1.635, "N271": 1.693, "N263": 1.816, "N237": 1.817}, "iao_charge": 1.45, "Si 2p shift, eV": {"HSE06": -1.46, "r²SCAN": -1.45, "PBEsol": -1.34}, "parts_of_PBEsol's_shift_eV": {"initial_state": -1.28, "final_state": -0.06}, "change_eV": {"HSE06": -1.75, "r²SCAN": -1.7, "PBEsol": -1.57}, "parts_of_PBEsol's_change_eV": {"initial_state": -1.74, "final_state": 0.17}}, {"atom": "N7", "which": "5.6 Å from the defect's centre", "place": "0.8 Å into the Al₀.₂₅Ga₀.₇₅N from interface 2", "bonds_angstrom": {"Ga25": 1.875, "Ga19": 1.876, "Ga20": 1.876}, "bond_angles_degrees": [107, 112, 114], "iao_charge": -0.93, "N 1s shift, eV": {"HSE06": -0.96, "r²SCAN": -0.91, "PBEsol": -0.86}, "parts_of_PBEsol's_shift_eV": {"initial_state": -0.72, "final_state": -0.14}, "change_eV": {"HSE06": -0.19, "r²SCAN": -0.19, "PBEsol": -0.18}, "parts_of_PBEsol's_change_eV": {"initial_state": -0.18, "final_state": 0.0}}, {"atom": "N6", "which": "3.7 Å from the defect's centre", "place": "1.0 Å into the Al₀.₂₅Ga₀.₇₅N from interface 2", "bonds_angstrom": {"Al22": 1.808, "Ga24": 1.848, "Ga21": 1.851}, "bond_angles_degrees": [109, 114, 120], "iao_charge": -1.0, "N 1s shift, eV": {"HSE06": -1.83, "r²SCAN": -1.78, "PBEsol": -1.68}, "parts_of_PBEsol's_shift_eV": {"initial_state": -1.75, "final_state": 0.07}, "change_eV": {"HSE06": -2.77, "r²SCAN": -2.73, "PBEsol": -2.54}, "parts_of_PBEsol's_change_eV": {"initial_state": -2.05, "final_state": -0.49}}], "near_atoms_angstrom": {"H164": [-0.02, -0.05, 1.16], "N268": [0.83, 0.74, -1.39], "Si222": [1.81, -0.38, -0.72], "Si196": [1.03, 0.93, 1.53], "Si220": [0.22, 2.09, -0.78], "Si216": [-1.7, 0.47, -1.82], "N292": [-1.47, 1.89, -0.91], "N263": [2.44, 0.18, 0.88], "N265": [-1.09, -1.15, -2.13], "N249": [0.56, 2.46, 0.85], "N271": [1.77, -1.98, -1.28], "H176": [-2.93, -1.7, -0.17], "H163": [1.83, -1.96, 2.2], "Si224": [-1.52, -2.72, -1.68], "N12": [0.99, 1.07, 3.24], "N175": [-2.46, -2.59, -0.13], "Si205": [-0.71, -0.17, -3.61], "N6": [-1.29, -1.16, 3.26], "N7": [3.16, 3.39, 3.11]}, "PBEsol's initial-state changes of the near atoms' lines, with no hole, eV": {"N268 1s": -1.3, "Si222 2p": -1.74, "Si196 2p": -0.77, "Si220 2p": -0.07, "Si216 2p": -1.06, "N292 1s": -0.21, "N263 1s": -0.01, "N265 1s": -0.83, "N249 1s": 0.23, "N271 1s": -1.68, "Si224 2p": -0.6, "N12 1s": -0.59, "N175 1s": -0.19, "Si205 2p": -1.0}}], "agreement_of_the_functionals_on_the_changes": {"margin": 0.1, "all methods": {"on_each_atom's_sign": {"agree": 6, "disagree": 0}, "on_each_pair's_order": {"agree": 14, "disagree": 0, "too_close_to_tell": 1}}, "r²SCAN against HSE06": {"on_each_atom's_sign": {"agree": 6, "disagree": 0}, "on_each_pair's_order": {"agree": 14, "disagree": 0, "too_close_to_tell": 1}, "mean_difference": -0.00167, "mean_absolute_difference_as_percent_of_the_mean_size": 2.3, "mean_absolute_difference_in_changes_between_atoms_as_percent_of_their_mean_size": 2.5}, "PBEsol against HSE06": {"on_each_atom's_sign": {"agree": 6, "disagree": 0}, "on_each_pair's_order": {"agree": 14, "disagree": 0, "too_close_to_tell": 1}, "mean_difference": 0.0233, "mean_absolute_difference_as_percent_of_the_mean_size": 8.4, "mean_absolute_difference_in_changes_between_atoms_as_percent_of_their_mean_size": 8.7}}, "median minutes for one hole on 32 CPUs, with each functional starting from the last one's orbitals": {"PBEsol": 5.5, "r²SCAN": 5.8, "HSE06": 42.5}, "run_times": ["single points of the ground state in VASP, in PBEsol, then r²SCAN, then HSE06, 3 runs (291 to 292 atoms): 3,664 to 5,367 s each on 32 vCPUs (AMD EPYC).", "single points with a core hole in VASP, in PBEsol, then r²SCAN, then HSE06, 16 runs (291 to 292 atoms): 2,335 to 5,168 s each on 32 vCPUs (AMD EPYC, Intel Xeon)."]}